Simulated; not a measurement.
{"formula": "TlPbUBr6", "space_group": "P-31c", "property": "magnetic ground state among collinear orders", "method": {"name": "r²SCAN+U (U = 1 eV on uranium)", "program": "dft", "known_error": "On oxides and halides of Ce and uranium we have tested it on only two measured magnets, which are too few to give its error."}, "notes": ["The moments are spins alone, and a site's is that within a sphere whose radius is about 0.4 of its atom's shortest bond.", "The values with spin–orbit coupling rest on a further run, with no atom moved and the spins started along c. All the others leave it out. A small change in an actinide's spin doesn't show that the coupling matters little.", "The moments on uranium are the spins alone, without the orbital moment, which opposes the spin and is usually as large or larger. The real moments on uranium, and their order, may be quite different, or they may vanish.", "In our tests on UO₂, CeO₂ and CeF₃, the gap in r²SCAN+U was about 1 to 3 eV too narrow (against the measured gaps in Chen and Kaltsoyannis, J. Phys. Chem. C 126, 11426, 2022; Lukens et al., Chemical Science, 2023; and Itoh et al., Journal of Luminescence, 2009).", "With spin–orbit coupling a gap in r²SCAN+U is usually too narrow, so it needn't be nearer the real one than the gap without."], "caution": "Some of these results are doubtful; see the notes after them.", "values": {"magnetic_order": "ferromagnetic", "kind_of_order_is_decided_in_this_method": false, "net_moment_μB_per_formula_unit": 3.0, "magnetisation_T": 0.097, "site_moments_μB": {"U": 2.79}, "with_spin_orbit": {"sizes_of_spin_moments_μB": {"U": 2.68}, "net_spin_moment_μB_per_formula_unit": 2.9}, "without_it_on_the_same_k_points": {"sizes_of_spin_moments_μB": {"U": 2.79}, "net_spin_moment_μB_per_formula_unit": 3.0}}, "structure": {"cell": {"a": 7.733, "c": 13.939}, "sites": [["Tl", "2b", 0, 0, 0], ["Pb", "2c", "1/3", "2/3", 0.25], ["U", "2d", "2/3", "1/3", 0.25], ["Br", "12i", 0.0105, 0.3679, 0.6301]], "relaxed_in": "r²SCAN+U (U = 1 eV on uranium)", "starting_structure": "a calculated one from the Alexandria database"}, "ground_state": {"method": "r²SCAN+U", "program": "dft", "energy_above_hull_meV_per_atom": 29}, "notes_on_the_results": {"notes": ["The magnetic order is undecided, since the lowest states are too close to rank with confidence. One of them has opposed spins and no net moment, and the values are for another. The spins lie 7.7 Å or more apart and hardly couple, so they would be paramagnetic at all but the lowest temperatures.", "This is the lowest state found from seven collinear starts. With the full k-points, and relaxed only where that promised a gain, the best other state, in which the share of U–U pairs that are opposed is none at 7.73 Å and all at 8.28 Å, lies 0.1 meV per U higher. The gap depends on the order: in r²SCAN+U and on the same k-points, another state, with opposed spins and no net moment, has a gap that is 0.06 eV wider.", "The electrons with a U may settle in several states, and this is the lowest that a search found in this cell. A run that starts from free atoms' orbitals, with high parallel spins, ends instead in a metal. That lies 82 meV per atom above the lowest state that a search of the orbitals finds, with both on a starting guess that a learned potential had relaxed and DFT hadn't."]}}